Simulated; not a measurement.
{"formula": "SrCu2Zn", "space_group": "Pmmn", "property": "plasma frequency and Fermi velocity", "method": {"name": "r²SCAN", "program": "The DFT code and BoltzTraP2 26.3.1", "known_error": "In our tests on 28 metals, its plasma frequencies missed the measured ones by 13% in the median and were mostly too high, most of all in the magnets Fe and FeSn, at 1.7 and 2.6 times the measured."}, "notes": ["BoltzTraP2 interpolated the bands from 3780 irreducible k-points. The sums over the Fermi surface are at 300 K, without spin–orbit coupling. The plasma frequency is Drude's, unscreened. All electrons are taken to have one mean free path λ, which isn't calculated. Correlations that make electrons heavier are left out."], "values": {"plasma_frequency_eV": 5.49, "rms_fermi_velocity_1e5_m_per_s": 7.13, "resistivity_times_mean_free_path_1e-16_ohm_m2": 12.4, "lowest_plasma_frequency_eV": 2.76, "highest_plasma_frequency_eV": 6.66, "resistivity_times_mean_free_path_along_best_axis_1e-16_ohm_m2": 8.85, "resistivity_times_mean_free_path_along_worst_axis_1e-16_ohm_m2": 37.1}, "structure": {"origin_choice": 2, "cell": {"a": 4.252, "b": 6.72, "c": 5.762}, "sites": [["Sr", "2a", 0.25, 0.25, 0.1174], ["Cu", "4e", 0.25, 0.0622, 0.5978], ["Zn", "2b", 0.25, 0.75, 0.3667]], "relaxed_in": "r²SCAN", "starting_structure": "a calculated one from the Alexandria database"}, "ground_state": {"method": "r²SCAN", "program": "dft", "energy_above_hull_meV_per_atom": 23, "magnetic_order": "none"}, "notes_on_the_results": {"notes": ["The plasma frequency is 6.66 eV along a, 6.20 along b and 2.76 along c, with a root mean square of 5.49. On their own k-mesh, these sums have 0.47 states per eV and atom at the Fermi level.", "The resistivity times λ is 8.85 × 10⁻¹⁶ Ω m² along a, 9.86 along b and 37.1 along c, with a harmonic mean of 12.4.", "The remaining notes are on the crystal's structure and ground state.", "The crystal lies 23 meV per atom above another structure of this formula, one from OQMD in space group R-3m."]}, "run_times": {"this_property": ["r²SCAN single point with band energies (8 atoms, 280 k-points, bands at 96 k-points): 26 s on 4 vCPUs (AMD EPYC).", "r²SCAN single point with band energies, 10 runs (8 atoms, 280 k-points): from 6 s (bands at 216 k-points) to 33 s (bands at 1,260 k-points) on 16 vCPUs (AMD EPYC), summing to 2.9 min.", "BoltzTraP2, band interpolation and Boltzmann transport, 4 runs (8 atoms, 5 bands): from 8 s (96 irreducible k-points) to 22 s (1,408 irreducible k-points) on 4 vCPUs (AMD EPYC), summing to 53 s.", "BoltzTraP2, band interpolation and Boltzmann transport (8 atoms, 5 bands, 3,780 irreducible k-points): 46 s on 32 vCPUs (Intel Xeon).", "Together these used 76 vCPU-minutes."]}}